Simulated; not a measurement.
{"material": "Li(110) on Hf-ended SrHfO₃(101) (orthorhombic perovskite structure)", "family": "metal films on oxides and halides", "design": {"metal": "Li(110)", "substrate": "SrHfO3(101):Hf"}, "interface": "Li(110) on Hf-ended SrHfO₃(101) (orthorhombic perovskite structure)", "metal_structure": "bcc", "model": "A clean film on a clean face, at 0 K. It is strained to a common cell with at least six of its atoms to a layer, and never to a smaller one or a multiple of that, even where the two lattices match, so it usually meets the face at many different sites. The work of adhesion is the work to part them, or twice the metal's surface energy if that is less. The contact angle follows from it by the Young–Dupré equation.", "method": "r²SCAN+rVV10 with PAW at 450 eV, in the DFT code. The learned potential PET-MAD searched for the face's reconstruction and the film's placing, and DFT relaxed the lowest that it found, with the ceramic's lower half held and the film's outer layers rigid. There is no dipole correction. Each material's crystal and surface energy, and an insulator's band edges, were calculated once beforehand, and aren't among this design's timed runs.", "check_against_measurements": {"summary": "The work of adhesion was compared with published wetting, mostly read at second hand (Harding 1970, Ogino 1973, Li 1992, Gladkikh 2015, and others). Nearly all is of liquid drops, whose works were divided by 0.78, the median ratio of the liquids' measured tensions to the calculated surface energies. On 46 pairs, changes were 0.73 J/m² off, against 0.84 for predicting none, but changes of substrate alone were no better than predicting none, and Fe, Co and Ni on silica came out about 1 J/m² too low. So the least change is supported only for a change of metal. A single contact angle, fitted to all pairs, does better, at 0.60. Pairs that reacted in the laboratory were left out, though some are allowed here, such as Ti on MgO. The angle was not scored, and the height and the barrier are unchecked. Three pairs that were found later, on Y₂O₃ and BaTiO₃, were missed by 0.4 to 0.6 J/m², and leave those figures nearly as they are. Only 16 of the listed crystals were compared, so the rest are unchecked, as are films of Sb, Bi and compounds.", "properties": {"work of adhesion": {"bar": "missed, with an error in a change of 0.73 J/m² where at most 0.45 was allowed, and 73% of signs right where 80% were needed", "least_change_taken_as_resolved": "0.8 J/m²"}}, "failed": {"a work of adhesion's change between two substrates": "an error in a change of 0.68 J/m², against a bar of 0.45 and 0.60 for predicting no change"}}, "warnings": ["This face's ending names its highest atoms, or an ionic crystal's highest cation, which needn't make up its whole outer plane."], "caution": "Some of these results are doubtful; see the notes after them.", "work_of_adhesion_J_per_m2": 1.1, "work_to_part_J_per_m2": 1.19, "work_to_part_before_sides_relax_J_per_m2": 1.83, "work_to_part_by_PET_MAD_J_per_m2": 0.95, "given_back_as_sides_relax_J_per_m2": {"film": 0.31, "ceramic": 0.33}, "contact_angle_degrees": 0, "metal_surface_energy_J_per_m2": 0.55, "ceramic_surface_energy_mean_of_both_faces_J_per_m2": 1.5, "first_layer_above_highest_ceramic_atom_angstrom": 1.77, "first_layer_to_nearest_ceramic_atom": {"Li–O": {"least_angstrom": 1.91, "mean_angstrom": 2.32, "film_atoms": 16, "film_atoms_near_the_least": 12, "near_means_within_angstrom": 0.35}, "Li–Hf": {"least_angstrom": 2.8, "mean_angstrom": 3.03, "film_atoms": 16, "film_atoms_near_the_least": 12, "near_means_within_angstrom": 0.35}, "Li–Sr": {"least_angstrom": 3.17, "mean_angstrom": 4.41, "film_atoms": 16, "film_atoms_near_the_least": 3, "near_means_within_angstrom": 0.35}}, "in_the_top_angstrom_of_a_cell_of_the_bare_face": "8 O and 4 Hf", "area_angstrom2": 132.8, "film_principal_strains": [0.0378, -0.0631], "angle_as_laid_between_film_shortest_in_plane_bond_and_face_shortest_repeat_degrees": 30.9, "k_mesh": [2, 2, 1], "electron_barrier_with_HSE06_edges_eV": 1.02, "ceramic_HSE06_gap_on_its_mesh_eV": 5.88, "barrier_range_over_the_middle_atoms_eV": 0.19, "barrier_definition": "The bulk's HSE06 conduction edge, lined up on the electrostatic potential at the slab's middle atoms, less the slab's r²SCAN+rVV10 Fermi level. The range is the span of those atoms' line-ups. That span is between single sites of a thin, relaxed slab, and isn't the mean's error. In 173 test designs the innermost atoms alone moved the mean by at most about 0.25 eV.", "bulk_HSE06_and_r2SCAN_edges_seconds_on_16_CPUs": 79, "crystals": ["SrHfO₃ is indexed in Pnma, with a = 5.781 Å, b = 8.139 Å, c = 5.754 Å, as DFT relaxed it. It started from the Materials Project's entry mp-3378, which PET-MAD relaxed first."], "structure_relaxed_by_PET_MAD": {"cell_angstrom": [[8.156, -8.139, 0.0], [8.156, 8.139, 0.0], [0.0, 0.0, 30.717]], "elements": ["O", "O", "O", "O", "O", "O", "O", "O", "Hf", "Hf", "Hf", "Hf", "Hf", "Hf", "Hf", "Hf", "O", "O", "O", "O", "O", "O", "O", "O", "Sr", "Sr", "Sr", "Sr", "O", "O", "O", "O", "O", "O", "O", "O", "Sr", "Sr", "Sr", "Sr", "O", "O", "O", "O", "O", "O", "O", "O", "Hf", "Hf", "Hf", "Hf", "Hf", "Hf", "Hf", "Hf", "O", "O", "O", "O", "O", "O", "O", "O", "Sr", "Sr", "Sr", "Sr", "O", "O", "O", "O", "O", "O", "O", "O", "Sr", "Sr", "Sr", "Sr", "O", "O", "O", "O", "O", "O", "O", "O", "Hf", "Hf", "Hf", "Hf", "Hf", "Hf", "Hf", "Hf", "O", "O", "O", "O", "O", "O", "O", "O", "Sr", "Sr", "Sr", "Sr", "O", "O", "O", "O", "O", "O", "O", "O", "Sr", "Sr", "Sr", "Sr", "Li", "Li", "Li", "Li", "Li", "Li", "Li", "Li", "Li", "Li", "Li", "Li", "Li", "Li", "Li", "Li", "Li", "Li", "Li", "Li", "Li", "Li", "Li", "Li", "Li", "Li", "Li", "Li", "Li", "Li", "Li", "Li", "Li", "Li", "Li", "Li", "Li", "Li", "Li", "Li", "Li", "Li", "Li", "Li", "Li", "Li", "Li", "Li", "Li", "Li", "Li", "Li", "Li", "Li", "Li", "Li", "Li", "Li", "Li", "Li", "Li", "Li", "Li", "Li"], "positions_angstrom": [[10.354, -2.07, 16.044], [10.429, 6.142, 16.096], [4.13, 3.775, 16.072], [12.267, 3.872, 16.041], [4.122, 0.213, 15.944], [12.233, 0.22, 15.98], [6.344, 2.057, 16.075], [6.428, -6.129, 16.057], [10.187, -0.077, 15.691], [2.116, 0.036, 15.608], [14.216, -0.035, 15.696], [6.247, 0.003, 15.721], [6.152, 4.151, 15.669], [6.186, -4.109, 15.726], [10.216, -4.092, 15.669], [10.269, 4.106, 15.692], [5.968, 6.12, 15.221], [5.857, -2.025, 15.976], [8.183, -0.169, 15.191], [8.214, 7.899, 15.812], [8.189, -3.926, 15.315], [8.205, 4.427, 15.556], [10.129, -6.119, 15.185], [9.986, 2.05, 15.708], [4.098, 2.039, 13.668], [12.191, 2.029, 13.838], [8.136, 2.041, 13.79], [8.065, -6.089, 13.754], [10.536, -3.76, 13.692], [10.482, 4.292, 13.729], [10.533, -0.211, 13.7], [2.234, -0.387, 13.69], [5.864, 0.204, 13.736], [14.133, 0.371, 13.714], [5.964, 3.722, 13.722], [5.84, -4.282, 13.737], [8.354, -2.071, 13.562], [8.26, 6.118, 13.592], [12.322, -2.016, 13.501], [4.22, -2.036, 13.544], [6.345, 6.106, 12.014], [6.373, -2.035, 12.018], [8.198, -4.331, 11.926], [8.205, 3.799, 11.915], [8.197, -7.874, 11.9], [8.203, 0.295, 11.911], [2.381, 2.023, 11.878], [10.565, 2.045, 11.895], [14.325, -0.002, 11.598], [6.182, -0.02, 11.613], [10.236, 0.02, 11.604], [2.064, -0.006, 11.586], [10.235, -4.08, 11.605], [10.236, 4.064, 11.593], [6.181, 4.083, 11.598], [6.165, -4.053, 11.602], [9.934, -2.028, 11.458], [9.907, 6.094, 11.443], [12.284, -0.275, 11.428], [4.117, -0.291, 11.465], [12.287, -3.81, 11.436], [4.12, -3.759, 11.434], [5.928, 2.029, 11.374], [14.109, 2.047, 11.343], [8.139, 2.034, 9.743], [8.139, -6.105, 9.743], [4.013, 2.034, 9.701], [12.169, 2.034, 9.701], [6.409, 4.384, 9.592], [6.409, -3.755, 9.592], [14.565, -0.316, 9.592], [6.409, -0.316, 9.592], [1.866, 0.301, 9.585], [10.022, 0.301, 9.585], [10.022, -4.372, 9.586], [10.022, 3.768, 9.586], [12.403, -2.035, 9.549], [4.247, -2.035, 9.549], [8.297, -2.035, 9.475], [8.297, 6.104, 9.475], [10.555, -2.035, 7.832], [2.399, -2.035, 7.832], [4.136, 3.692, 7.738], [12.292, 3.692, 7.738], [4.136, 0.376, 7.739], [12.293, 0.376, 7.739], [6.572, 2.034, 7.79], [6.572, -6.105, 7.79], [10.256, 0.021, 7.498], [2.1, 0.021, 7.498], [10.256, -4.092, 7.498], [10.256, 4.048, 7.498], [14.327, -0.013, 7.513], [6.171, -0.013, 7.513], [6.171, 4.082, 7.513], [6.171, -4.058, 7.513], [13.905, -2.035, 7.35], [5.749, -2.035, 7.35], [8.219, -0.373, 7.348], [8.219, 7.766, 7.348], [8.219, -3.698, 7.348], [8.219, 4.441, 7.348], [9.945, -6.105, 7.154], [9.945, 2.034, 7.154], [4.154, 2.034, 5.717], [12.31, 2.034, 5.717], [7.92, 2.034, 5.688], [7.92, -6.105, 5.688], [10.437, -3.724, 5.5], [10.437, 4.416, 5.5], [10.438, -0.348, 5.5], [2.281, -0.348, 5.5], [6.045, 0.331, 5.519], [14.201, 0.331, 5.519], [6.045, 3.737, 5.519], [6.045, -4.402, 5.519], [8.526, -2.035, 5.574], [8.526, 6.104, 5.574], [12.217, -2.036, 5.59], [4.061, -2.036, 5.59], [22.671, -2.133, 17.93], [20.318, -1.633, 16.874], [16.297, 0.664, 17.596], [22.447, -6.069, 17.977], [24.576, -0.23, 18.441], [20.728, 1.926, 16.828], [18.506, 2.239, 18.592], [24.566, -4.117, 18.382], [26.181, 1.974, 17.775], [23.229, 2.208, 17.894], [20.466, 4.372, 17.938], [26.468, -2.071, 17.96], [20.398, -4.326, 17.958], [24.842, 6.073, 16.789], [22.542, 6.442, 18.531], [28.498, 0.108, 17.935], [22.36, -4.15, 20.182], [20.156, -2.348, 20.284], [16.906, -1.151, 20.169], [14.246, 0.386, 20.255], [24.324, -2.048, 20.489], [22.064, -0.047, 19.875], [19.201, 0.499, 20.385], [16.459, 2.098, 20.468], [26.642, -0.111, 20.205], [24.334, 1.696, 20.488], [21.069, 2.782, 20.329], [18.502, 4.352, 20.365], [28.292, 2.169, 20.332], [26.084, 4.045, 19.843], [23.229, 4.463, 20.073], [20.605, 6.198, 20.435], [22.033, -2.431, 22.76], [19.484, -0.905, 22.76], [16.935, 0.622, 22.76], [22.543, -5.992, 22.76], [24.072, -0.396, 22.76], [21.523, 1.13, 22.76], [18.974, 2.656, 22.76], [24.582, -3.957, 22.76], [26.111, 1.639, 22.76], [23.562, 3.165, 22.76], [21.014, 4.691, 22.76], [26.621, -1.922, 22.76], [19.994, -4.466, 22.76], [25.602, 5.2, 22.76], [23.053, 6.726, 22.76], [28.66, 0.113, 22.76], [22.288, -4.211, 25.217], [19.739, -2.685, 25.217], [17.19, -1.159, 25.217], [14.641, 0.367, 25.217], [24.327, -2.176, 25.217], [21.778, -0.65, 25.217], [19.229, 0.876, 25.217], [16.68, 2.402, 25.217], [26.366, -0.142, 25.217], [23.817, 1.384, 25.217], [21.268, 2.911, 25.217], [18.72, 4.437, 25.217], [28.405, 1.893, 25.217], [25.856, 3.419, 25.217], [23.308, 4.945, 25.217], [20.759, 6.472, 25.217]]}, "structure_relaxed_by_DFT": {"cell_angstrom": [[8.156, -8.139, 0.0], [8.156, 8.139, 0.0], [0.0, 0.0, 30.717]], "elements": ["O", "O", "O", "O", "O", "O", "O", "O", "Hf", "Hf", "Hf", "Hf", "Hf", "Hf", "Hf", "Hf", "O", "O", "O", "O", "O", "O", "O", "O", "Sr", "Sr", "Sr", "Sr", "O", "O", "O", "O", "O", "O", "O", "O", "Sr", "Sr", "Sr", "Sr", "O", "O", "O", "O", "O", "O", "O", "O", "Hf", "Hf", "Hf", "Hf", "Hf", "Hf", "Hf", "Hf", "O", "O", "O", "O", "O", "O", "O", "O", "Sr", "Sr", "Sr", "Sr", "O", "O", "O", "O", "O", "O", "O", "O", "Sr", "Sr", "Sr", "Sr", "O", "O", "O", "O", "O", "O", "O", "O", "Hf", "Hf", "Hf", "Hf", "Hf", "Hf", "Hf", "Hf", "O", "O", "O", "O", "O", "O", "O", "O", "Sr", "Sr", "Sr", "Sr", "O", "O", "O", "O", "O", "O", "O", "O", "Sr", "Sr", "Sr", "Sr", "Li", "Li", "Li", "Li", "Li", "Li", "Li", "Li", "Li", "Li", "Li", "Li", "Li", "Li", "Li", "Li", "Li", "Li", "Li", "Li", "Li", "Li", "Li", "Li", "Li", "Li", "Li", "Li", "Li", "Li", "Li", "Li", "Li", "Li", "Li", "Li", "Li", "Li", "Li", "Li", "Li", "Li", "Li", "Li", "Li", "Li", "Li", "Li", "Li", "Li", "Li", "Li", "Li", "Li", "Li", "Li", "Li", "Li", "Li", "Li", "Li", "Li", "Li", "Li"], "positions_angstrom": [[10.271, -2.086, 15.948], [10.456, 6.147, 16.007], [4.128, 3.784, 15.96], [12.286, 3.891, 15.934], [4.137, 0.242, 15.875], [12.244, 0.13, 15.904], [6.367, 2.07, 16.031], [6.348, -6.123, 15.874], [10.184, -0.086, 15.666], [2.117, 0.077, 15.648], [14.259, -0.058, 15.698], [6.263, 0.026, 15.705], [6.171, 4.159, 15.659], [6.2, -4.088, 15.677], [10.197, -4.12, 15.64], [10.279, 4.113, 15.699], [6.03, 6.11, 15.167], [5.883, -2.008, 15.882], [8.187, -0.134, 15.142], [8.221, 7.875, 15.837], [8.186, -3.962, 15.219], [8.224, 4.401, 15.485], [10.12, -6.115, 15.104], [10.042, 2.036, 15.621], [4.109, 2.051, 13.695], [12.21, 2.021, 13.919], [8.151, 2.071, 13.804], [8.034, -6.103, 13.742], [10.557, -3.734, 13.65], [10.498, 4.292, 13.7], [10.544, -0.238, 13.662], [2.21, -0.372, 13.683], [5.866, 0.225, 13.702], [14.141, 0.337, 13.681], [5.969, 3.711, 13.689], [5.81, -4.261, 13.681], [8.389, -2.065, 13.568], [8.286, 6.127, 13.608], [12.342, -2.006, 13.526], [4.22, -2.028, 13.596], [6.386, 6.103, 11.987], [6.422, -2.029, 11.991], [8.207, -4.355, 11.903], [8.218, 3.769, 11.881], [8.205, -7.842, 11.853], [8.216, 0.333, 11.888], [2.426, 2.027, 11.846], [10.623, 2.043, 11.872], [14.327, 0.0, 11.611], [6.188, -0.01, 11.63], [10.25, 0.024, 11.613], [2.079, -0.007, 11.609], [10.249, -4.077, 11.618], [10.256, 4.066, 11.612], [6.187, 4.077, 11.614], [6.163, -4.051, 11.614], [9.924, -2.025, 11.412], [9.903, 6.094, 11.411], [12.294, -0.297, 11.384], [4.126, -0.307, 11.438], [12.298, -3.792, 11.396], [4.128, -3.734, 11.379], [5.926, 2.029, 11.325], [14.111, 2.049, 11.312], [8.139, 2.034, 9.743], [8.139, -6.105, 9.743], [4.013, 2.034, 9.701], [12.169, 2.034, 9.701], [6.409, 4.384, 9.592], [6.409, -3.755, 9.592], [14.565, -0.316, 9.592], [6.409, -0.316, 9.592], [1.866, 0.301, 9.585], [10.022, 0.301, 9.585], [10.022, -4.372, 9.586], [10.022, 3.768, 9.586], [12.403, -2.035, 9.549], [4.247, -2.035, 9.549], [8.297, -2.035, 9.475], [8.297, 6.104, 9.475], [10.555, -2.035, 7.832], [2.399, -2.035, 7.832], [4.136, 3.692, 7.738], [12.292, 3.692, 7.738], [4.136, 0.376, 7.739], [12.293, 0.376, 7.739], [6.572, 2.034, 7.79], [6.572, -6.105, 7.79], [10.256, 0.021, 7.498], [2.1, 0.021, 7.498], [10.256, -4.092, 7.498], [10.256, 4.048, 7.498], [14.327, -0.013, 7.513], [6.171, -0.013, 7.513], [6.171, 4.082, 7.513], [6.171, -4.058, 7.513], [13.905, -2.035, 7.35], [5.749, -2.035, 7.35], [8.219, -0.373, 7.348], [8.219, 7.766, 7.348], [8.219, -3.698, 7.348], [8.219, 4.441, 7.348], [9.945, -6.105, 7.154], [9.945, 2.034, 7.154], [4.154, 2.034, 5.717], [12.31, 2.034, 5.717], [7.92, 2.034, 5.688], [7.92, -6.105, 5.688], [10.437, -3.724, 5.5], [10.437, 4.416, 5.5], [10.438, -0.348, 5.5], [2.281, -0.348, 5.5], [6.045, 0.331, 5.519], [14.201, 0.331, 5.519], [6.045, 3.737, 5.519], [6.045, -4.402, 5.519], [8.526, -2.035, 5.574], [8.526, 6.104, 5.574], [12.217, -2.036, 5.59], [4.061, -2.036, 5.59], [22.669, -2.13, 17.865], [20.309, -1.611, 16.895], [16.412, 0.317, 17.845], [22.585, -6.094, 17.802], [24.577, -0.197, 18.493], [20.741, 1.929, 16.85], [18.458, 2.34, 18.516], [24.524, -4.122, 18.376], [26.217, 1.962, 17.694], [23.22, 2.254, 17.868], [20.446, 4.405, 17.839], [26.421, -2.084, 17.852], [20.45, -4.404, 17.837], [24.879, 6.036, 16.794], [22.552, 6.389, 18.499], [28.52, 0.07, 17.863], [22.302, -4.29, 20.104], [20.085, -2.474, 20.218], [16.811, -1.252, 20.301], [14.232, 0.466, 20.165], [24.184, -2.126, 20.497], [22.011, -0.081, 19.812], [19.097, 0.339, 20.068], [16.528, 2.096, 20.491], [26.619, -0.257, 20.181], [24.306, 1.67, 20.498], [20.995, 2.742, 20.274], [18.508, 4.472, 20.294], [28.059, 2.123, 20.25], [25.95, 4.066, 19.571], [23.143, 4.404, 20.06], [20.671, 6.214, 20.436], [22.025, -2.448, 22.676], [19.476, -0.922, 22.676], [16.928, 0.604, 22.676], [22.535, -6.009, 22.676], [24.064, -0.413, 22.676], [21.516, 1.113, 22.676], [18.967, 2.639, 22.676], [24.574, -3.974, 22.676], [26.103, 1.622, 22.676], [23.555, 3.148, 22.676], [21.006, 4.674, 22.676], [26.613, -1.939, 22.676], [19.986, -4.483, 22.676], [25.594, 5.183, 22.676], [23.045, 6.709, 22.676], [28.652, 0.096, 22.676], [22.28, -4.228, 25.132], [19.731, -2.702, 25.132], [17.182, -1.176, 25.132], [14.634, 0.35, 25.132], [24.319, -2.194, 25.132], [21.77, -0.668, 25.132], [19.222, 0.859, 25.132], [16.673, 2.385, 25.132], [26.358, -0.159, 25.132], [23.81, 1.367, 25.132], [21.261, 2.894, 25.132], [18.712, 4.42, 25.132], [28.397, 1.876, 25.132], [25.849, 3.402, 25.132], [23.3, 4.928, 25.132], [20.751, 6.454, 25.132]]}, "work_of_adhesion_is_capped": "The calculated work to part is larger than the metal's own work of cohesion, so the work of adhesion is the latter. The work to part is the interface's, and a margin of under about 0.1 J/m² doesn't settle which would break first.", "notes_on_the_results": {"warnings": ["The first layer's atoms have moved sideways against one another by 0.7 Å in rms, so that layer has turned or rearranged under the rest of the film, and the results are for that structure. In PET-MAD this placing takes 0.95 J/m² to part, against a median of 0.95 for all 16."]}, "run_times": ["search of a film's placings with PET-MAD (184 atoms): 347 s on 16 vCPUs (AMD EPYC).", "r²SCAN+rVV10 relaxation of a slab, 5 runs (64 to 184 atoms): 24 to 775 s each on 16 vCPUs (AMD EPYC).", "r²SCAN+rVV10 levels of a slab (184 atoms): 133 s on 16 vCPUs (Intel Xeon)."]}